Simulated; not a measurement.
{"formula": "Ba3Ni2Zn4", "space_group": "C2/m", "property": "plasma frequency and Fermi velocity", "method": {"name": "r²SCAN", "program": "The DFT code and BoltzTraP2 26.3.1", "known_error": "In our tests on 28 metals, its plasma frequencies missed the measured ones by 13% in the median and were mostly too high, most of all in the magnets Fe and FeSn, at 1.7 and 2.6 times the measured."}, "notes": ["BoltzTraP2 interpolated the bands from 2018 irreducible k-points. The sums over the Fermi surface are at 300 K, without spin–orbit coupling. The plasma frequency is Drude's, unscreened. All electrons are taken to have one mean free path λ, which isn't calculated. Correlations that make electrons heavier are left out."], "values": {"plasma_frequency_eV": 3.03, "rms_fermi_velocity_1e5_m_per_s": 3.6, "resistivity_times_mean_free_path_1e-16_ohm_m2": 21.2, "lowest_plasma_frequency_eV": 2.16, "highest_plasma_frequency_eV": 3.59, "resistivity_times_mean_free_path_along_best_axis_1e-16_ohm_m2": 17.2, "resistivity_times_mean_free_path_along_worst_axis_1e-16_ohm_m2": 33.3}, "structure": {"cell": {"a": 11.746, "b": 4.262, "c": 9.642, "beta": 109.96}, "sites": [["Ba", "2a", 0, 0, 0], ["Ba", "4i", 0.4018, 0, 0.3147], ["Ni", "4i", 0.3123, 0, 0.6953], ["Zn", "4i", 0.1759, 0, 0.4319], ["Zn", "4i", 0.2713, 0, 0.9292]], "relaxed_in": "r²SCAN", "starting_structure": "a calculated one from the Alexandria database"}, "ground_state": {"method": "r²SCAN", "program": "dft", "energy_above_hull_meV_per_atom": 106, "magnetic_order": "none"}, "notes_on_the_results": {"notes": ["The plasma frequency is 3.59 eV along b, 3.16 at 9° from the normal to the ab plane and 2.16 at 9° from a, with a root mean square of 3.03. On their own k-mesh, these sums have 0.69 states per eV and atom at the Fermi level.", "The resistivity times λ is 17.2 × 10⁻¹⁶ Ω m² along b, 18.7 at 6° from the normal to the ab plane and 33.3 at 6° from a, with a harmonic mean of 21.2."]}, "run_times": {"this_property": ["r²SCAN single point with band energies, 8 runs (9 atoms, 240 k-points): from 7 s (bands at 112 k-points) to 76 s (bands at 320 k-points) on 16 vCPUs, summing to 3.5 min.", "BoltzTraP2, band interpolation and Boltzmann transport, 4 runs (9 atoms, 7 bands): from 3 s (112 irreducible k-points) to 17 s (2,018 irreducible k-points) on 4 vCPUs (AMD EPYC), summing to 28 s.", "Together these used 58 vCPU-minutes."]}}